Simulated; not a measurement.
{"formula": "MgZnSe2", "space_group": "P-4m2", "property": "a dopant's or impurity's charge states, levels and formation energy", "of": {"defect": "interstitial Ni"}, "series": ["Guests between the atoms in MgZnSe2 (P-4m2)", "Ni between the atoms in different crystals"], "results": {"r²SCAN+rVV10": {"method": {"name": "r²SCAN+rVV10 supercell at one k-point, searched from several starting structures in PBEsol, corrected for its size, and set against HSE06's band edges, with the energies of the states that are stable or nearly so from a larger supercell of 96 atoms", "program": "VASP 6.6.1 for the supercells and the alignment of the band edges, and our DFT code for the host's permittivities, gap in HSE06 and competing phases, with our own scripts for the search, the relaxations and the size correction", "known_error": "As it's run here, against 10 measured levels of interstitials (all in Si or Ge), this method was 0.08 eV off on average, or 7% of the gap (18% at worst), where guessing mid-gap is 27% off. Any that it didn't find in the gap (2) count as at its edge. That passed our mark. The tests of the method as it's run here weren't blind: the calculation, and our rules for which values count, were refined after results on those cases had been seen, though nothing was fitted to them. Formation energies were checked only for 8 interstitial 3d metals in Si, and were 0.43 eV (16%) from measured ones on average, and mostly too low.", "formation_energies": "They are VASP's, all lowered by 0.03 eV, which is our DFT code's difference from it on single points at a charge of +1, each with its own elements. That is because VASP's PAW files here are lighter."}, "values": {"host_band_gap_in_HSE06_eV": 2.94, "stable_charges": [2, 1, 0], "further_charges_may_be_stable": true, "transition_levels": [{"charges": "+2/+1", "above_valence_band_eV": 0.59, "below_conduction_band_eV": 2.35}, {"charges": "+1/0", "above_valence_band_eV": 1.71, "below_conduction_band_eV": 1.23}], "formation_energy_with_fermi_level_at_valence_band_top_eV": {"+3": 0.15, "+2": -0.37, "+1": 0.21, "0": 1.93}, "formation_energy_with_fermi_level_in_mid_gap_eV": 1.69, "growth_for_these_energies": {"favours_the_defect": "most", "chemical_potentials_from_elements_at_0_K_eV": {"Ni": 0.0}, "in_equilibrium_with": ["elemental Ni"]}, "unpaired_electrons": {"+2": 2, "+1": 1, "0": 0}, "capture_of_a_carrier": {"charge_before": 0, "captures": "hole", "zero_phonon_line_eV": 1.71, "relaxation_energy_eV": 0.35, "mean_phonon_energy_meV": 29, "huang_rhys_factor": 12.0, "classical_barrier_to_nonradiative_capture_eV": 1.32, "emission_peak_if_radiative_eV": 1.36, "emission_width_at_300_K_eV": 0.33}}, "bader_charges": {"method": "Bader's partition of r²SCAN+rVV10's density in our DFT code, on VASP's structures and spins, in units of e. They are usually much smaller than formal charges.", "by_the_cell's_charge": {"+2": {"guest": 0.67, "nearest_neighbours": [{"element": "Se", "count": 4, "mean_charge": -1.12, "in_the_perfect_crystal": -1.25}]}, "+1": {"guest": 0.32, "nearest_neighbours": [{"element": "Zn", "count": 2, "mean_charge": 0.82, "in_the_perfect_crystal": 0.85}, {"element": "Se", "count": 3, "mean_charge": -1.15, "in_the_perfect_crystal": -1.25}]}, "0": {"guest": 0.01, "nearest_neighbours": [{"element": "Mg", "count": 1, "mean_charge": 1.65, "in_the_perfect_crystal": 1.64}, {"element": "Zn", "count": 2, "mean_charge": 0.78, "in_the_perfect_crystal": 0.85}, {"element": "Se", "count": 3, "mean_charge": -1.21, "in_the_perfect_crystal": -1.25}]}}}, "second_code": {"method": "Our DFT code repeated the stable states in r²SCAN+rVV10 as single points on VASP's structures and spins, with its own PAW files and its own energies of the elements. It then searched each for a lower electronic state, with the spin free and the atoms held. The structures, the band edges, any change in a larger supercell and any hydrogen-like estimate are taken from the first calculation, so those aren't checked.", "levels_above_valence_band": {"(+2/+1)": {"VASP_eV": 0.59, "dft_eV": 0.62, "difference_as_percent_of_the_gap": 1.2}, "(+1/0)": {"VASP_eV": 1.71, "dft_eV": 1.76, "difference_as_percent_of_the_gap": 1.6}}, "formation_energy_from_the_elements_in_mid_gap": {"VASP_eV": 1.72, "dft_eV": 1.69, "difference_as_percent": -1.7}, "search_by_charge": {"+2": "It found no state more than 0.05 eV lower.", "+1": "It found no state more than 0.05 eV lower.", "0": "It found no state more than 0.05 eV lower."}}, "g0w0": {"method": "Our DFT code ran G₀W₀ from r²SCAN, without spin–orbit coupling, on the host's own cell, with a k-mesh of 4×4×3, and on the defect's closed shells, with the supercell's 48 sites and one k-point. A closed shell's quasiparticle gives the level with the atoms held, and our own code corrects that for the cell's size, taking its charge as a point. VASP's energy of the relaxation that follows is added where an electron leaves, and subtracted where one arrives. A level that takes several electrons at once is the mean of its steps. These levels weren't converged in the cell's size or checked against measurements, and a d or f level can depend strongly on the functional from which G₀W₀ starts.", "host's_gap_eV": 3.52, "levels": {"(+1/0)": {"r²SCAN+rVV10's_level_as_percent_of_HSE06's_gap": 58, "G₀W₀'s_level_above_its_valence_band_eV": 2.33, "as_percent_of_its_gap": 66, "steps": [{"from_charge": 0, "to_charge": 1, "G₀W₀'s_level_with_the_atoms_held_eV": 1.97, "r²SCAN+rVV10's_relaxation_energy_eV": 0.35}]}}}}, "HSE06": {"method": {"name": "HSE06 supercell at one k-point, with the atoms relaxed from where r²SCAN+rVV10 left them after a search in PBEsol, and also from where the other hybrid did, and corrected for its size, with r²SCAN+rVV10's changes of energy in a larger supercell of 96 atoms", "program": "Our DFT code, after the semilocal runs in VASP 6.6.1, with our own scripts for the search, the relaxations and the size correction", "known_error": "As it's run here, against 9 measured levels of interstitials (all in Si or Ge), this method was 0.13 eV off on average, or 12% of the gap (28% at worst), where guessing mid-gap is 26% off. Any that it didn't find in the gap (2) count as at its edge. That missed our pass mark, since it lacked over a fifth of the levels. It gave no value for 1 more. The tests of the method as it's run here weren't blind: the calculation, and our rules for which values count, were refined after results on those cases had been seen, though nothing was fitted to them."}, "values": {"host_band_gap_eV": 2.94, "stable_charges": [2, 1, 0], "further_charges_may_be_stable": true, "transition_levels": [{"charges": "+2/+1", "above_valence_band_eV": 0.42, "below_conduction_band_eV": 2.53}, {"charges": "+1/0", "above_valence_band_eV": 2.36, "below_conduction_band_eV": 0.59}], "capture_of_a_carrier": {"charge_before": 0, "captures": "hole", "zero_phonon_line_eV": 2.36, "relaxation_energy_eV": 0.52, "mean_phonon_energy_meV": 25, "huang_rhys_factor": 20.9, "classical_barrier_to_nonradiative_capture_eV": 1.61, "emission_peak_if_radiative_eV": 1.83, "emission_width_at_300_K_eV": 0.4}}}, "DD-RSH-CAM": {"method": {"name": "DD-RSH-CAM supercell at one k-point, with the atoms relaxed from where r²SCAN+rVV10 left them after a search in PBEsol, and also from where the other hybrid did, and corrected for its size, with r²SCAN+rVV10's changes of energy in a larger supercell of 96 atoms", "program": "Our DFT code, after the semilocal runs in VASP 6.6.1, with our own scripts for the search, the relaxations and the size correction", "known_error": "As it's run here, against 9 measured levels of interstitials (all in Si or Ge), this method was 0.23 eV off on average, or 20% of the gap (54% at worst), and mostly too high, where guessing mid-gap is 26% off. Any that it didn't find in the gap (2) count as at its edge. That missed our pass mark, since it lacked over a fifth of the levels. It gave no value for 1 more. The tests of the method as it's run here weren't blind: the calculation, and our rules for which values count, were refined after results on those cases had been seen, though nothing was fitted to them."}, "values": {"host_band_gap_eV": 3.75, "stable_charges": [2, 1, 0], "further_charges_may_be_stable": true, "transition_levels": [{"charges": "+2/+1", "above_valence_band_eV": 1.8, "below_conduction_band_eV": 1.95}, {"charges": "+1/0", "above_valence_band_eV": null, "below_conduction_band_eV": null}], "capture_of_a_carrier": {"charge_before": 2, "captures": "electron", "zero_phonon_line_eV": 1.95, "relaxation_energy_eV": 0.4, "mean_phonon_energy_meV": 29, "huang_rhys_factor": 13.5, "classical_barrier_to_nonradiative_capture_eV": 1.52, "emission_peak_if_radiative_eV": 1.55, "emission_width_at_300_K_eV": 0.35}}}}, "agreement": "The functionals r²SCAN+rVV10, HSE06 and DD-RSH-CAM agree that this defect can turn positive (a donor level), and that it is stable at a charge of +2, +1 and 0. A level counts here however deep it is, and needn't dope the crystal. Further charges may be stable in each. Of the levels that can be compared, (+2/+1) differs most: r²SCAN+rVV10, HSE06 and DD-RSH-CAM put it 20%, 14% and 48% of the way up their gaps, and differ by 34% of the gap. Levels that aren't settled in DD-RSH-CAM are left out of this comparison, and may differ more. These results aren't independent: the hybrids start from r²SCAN+rVV10's structures and spins, or from each other's, and try no other charge, and r²SCAN+rVV10 takes HSE06's band edges.", "formation_energy_from_the_elements_in_mid_gap": {"about": "The guest comes from its element at 0 K, and any atom that it replaces returns to its own, so no compound limits their chemical potentials. The Fermi level is in the middle of HSE06's gap, and each method has its own lowest charge there. The elements have r²SCAN's structures and magnetic orders in each method, but for weak moments and moves worth under 0.05 eV, and any change that r²SCAN found in a larger supercell is added in each. Unless it's noted otherwise, the r²SCAN and rev-vdW-DF2 values are VASP's, shifted by our DFT code's difference from it on single points in r²SCAN. The HSE06 value comes from the same code and supercells as its levels, with no dispersion forces. The rev-vdW-DF2 value comes from single points in VASP on r²SCAN's structures and spins, at each charge within 0.5 eV of the lowest in r²SCAN. HSE06's and rev-vdW-DF2's formation energies haven't been checked against measurements. The charge in mid-gap is +1 in r²SCAN+rVV10, +1 in HSE06, 0 in rev-vdW-DF2. HSE06's value rests on elemental Ni, and a hybrid is poorly suited to a magnetic metal.", "r²SCAN+rVV10": {"program": "VASP, shifted towards our DFT code", "charge": 1, "energy_eV": 1.69}, "HSE06": {"program": "our DFT code", "charge": 1, "energy_eV": 0.79, "by_charge_with_fermi_level_at_valence_band_top_eV": {"+2": -1.1, "+1": -0.69, "0": 1.67}}, "rev-vdW-DF2": {"program": "VASP, shifted towards our DFT code", "charge": 0, "energy_eV": 1.8}, "agreement": {"on_the_sign": "they agree", "spread_eV": 1.01, "spread_as_percent_of_the_mean_size": 71}}, "explaining_quantities": {"about": "These are for the first supercell, and the charges that came out stable, except those whose energy is only an estimate. Each functional relaxes from the last one's structure, and stops once it's predicted to gain under 8 meV more (16 in r²SCAN, after its first step), so distances may be a few hundredths of an Å off its own minimum, or still the last one's. One k-point can split bonds that should be equal, by as much as 6% for a soft centre in a narrow gap, and so a splitting of that size doesn't show a real distortion. A guest's move off its site may be false too. Orbitals are Kohn–Sham ones at the supercell's one k-point, which misses the band edges, and count from that functional's own valence-band top with no correction for the cell's charge, so they aren't transition levels. The nearest atoms needn't all be bonded.", "host_band_edges_on_r²SCAN+rVV10's_structure_with_the_mean_potentials_aligned": {"r²SCAN+rVV10": {"valence_band_top_eV": 0.0, "conduction_band_bottom_eV": 2.42}, "HSE06": {"valence_band_top_eV": -0.35, "conduction_band_bottom_eV": 2.6}}, "host_static_permittivity_in_r²SCAN_principal_values": [7.8, 8.1, 8.1], "r²SCAN+rVV10": {"moments_and_shares": "within VASP's atomic spheres", "by_charge": {"+2": {"nearest_atoms_Å": {"Se": [2.36, 2.42, 2.43, 2.46], "Zn": [2.91, 2.91]}, "largest_move_of_a_host_atom_Å": 0.18, "the_cell's_moment_μB": 2, "moment_on_the_guest_μB": 1.36, "highest_filled_orbital": {"eV": -0.3, "percent_on_the_guest": 15}, "lowest_empty_orbital": {"eV": 0.59, "percent_on_the_guest": 77}}, "+1": {"nearest_atoms_Å": {"Se": [2.28, 2.39, 2.39], "Zn": [2.56, 2.57]}, "largest_move_of_a_host_atom_Å": 0.16, "the_cell's_moment_μB": 1, "moment_on_the_guest_μB": 0.8, "highest_filled_orbital": {"eV": 0.66, "percent_on_the_guest": 91}, "lowest_empty_orbital": {"eV": 1.5, "percent_on_the_guest": 80}}, "0": {"no_atom_moved_in_this_functional": true, "nearest_atoms_Å": {"Se": [2.3, 2.39, 2.43], "Zn": [2.41, 2.45], "Mg": [2.78]}, "largest_move_of_a_host_atom_Å": 0.2, "the_cell's_moment_μB": 0, "highest_filled_orbital": {"eV": 1.56, "percent_on_the_guest": 82}, "lowest_empty_orbital": {"eV": 3.35, "percent_on_the_guest": 6}}}}, "HSE06": {"moments_and_shares": "Hirshfeld's and Voronoi's, in our DFT code", "by_charge": {"+2": {"nearest_atoms_Å": {"Se": [2.38, 2.43, 2.43, 2.46], "Zn": [2.95, 2.95]}, "largest_move_of_a_host_atom_Å": 0.19, "the_cell's_moment_μB": 2, "moment_on_the_guest_μB": 1.55, "highest_filled_orbital": {"eV": -0.34, "percent_on_the_guest": 0}, "lowest_empty_orbital": {"eV": 1.66, "percent_on_the_guest": 69}}, "+1": {"nearest_atoms_Å": {"Se": [2.45, 2.46, 2.46, 2.57], "Zn": [2.89, 2.9, 3.02], "Mg": [2.94]}, "largest_move_of_a_host_atom_Å": 0.11, "the_cell's_moment_μB": 1, "moment_on_the_guest_μB": 0.93, "highest_filled_orbital": {"eV": 0.29, "percent_on_the_guest": 56}, "lowest_empty_orbital": {"eV": 3.64, "percent_on_the_guest": 63}}, "0": {"nearest_atoms_Å": {"Se": [2.29, 2.4, 2.44], "Zn": [2.41, 2.45], "Mg": [2.77]}, "largest_move_of_a_host_atom_Å": 0.18, "the_cell's_moment_μB": 0, "highest_filled_orbital": {"eV": 1.33, "percent_on_the_guest": 60}, "lowest_empty_orbital": {"eV": 3.95, "percent_on_the_guest": 3}}}}, "DD-RSH-CAM": {"moments_and_shares": "Hirshfeld's and Voronoi's, in our DFT code", "by_charge": {"+2": {"nearest_atoms_Å": {"Se": [2.43, 2.45, 2.46, 2.47], "Zn": [3.03, 3.03]}, "largest_move_of_a_host_atom_Å": 0.21, "the_cell's_moment_μB": 2, "moment_on_the_guest_μB": 1.84, "highest_filled_orbital": {"eV": -0.36, "percent_on_the_guest": 0}, "lowest_empty_orbital": {"eV": 4.19, "percent_on_the_guest": 52}}, "+1": {"nearest_atoms_Å": {"Se": [2.47, 2.48, 2.49, 2.53], "Zn": [2.93, 2.96, 2.97, 3.03], "Mg": [2.99, 3.06]}, "largest_move_of_a_host_atom_Å": 0.13, "the_cell's_moment_μB": 1, "moment_on_the_guest_μB": 0.98, "highest_filled_orbital": {"eV": -0.1, "percent_on_the_guest": 27}, "lowest_empty_orbital": {"eV": 4.67, "percent_on_the_guest": 1}}}}}, "structure": {"host": {"relaxed_in": "r²SCAN+rVV10", "relaxed_by": "our DFT code", "cell": {"a": 4.081, "c": 5.816}, "sites": [["Mg", "1a", 0, 0, 0], ["Zn", "1c", 0.5, 0.5, 0.5], ["Se", "2g", 0, 0.5, 0.2628]], "starting_structure": "an ordered model of a disordered alloy, made by putting other elements into a structure from the Materials Project or the Crystallography Open Database and relaxing it with the learned potential PET-OMat"}, "defect_in_r²SCAN+rVV10": {"supercell_vectors_Å": [[-4.081, -8.161, -5.816], [4.081, -8.161, 5.816], [-8.161, 4.081, 5.816]], "the_16_nearest_atoms_from_the_guest_by_charge_Å": {"+2": [["Se", 1.9, 0.0, 1.4], ["Se", -0.19, 1.98, -1.38], ["Se", -0.2, -1.98, -1.39], ["Se", -2.1, 0.0, 1.27], ["Zn", 1.95, 2.16, -0.03], ["Zn", 1.96, -2.16, -0.05], ["Mg", -0.18, 0.0, 3.05], ["Mg", -0.2, 0.0, -3.11], ["Zn", -2.35, 2.16, -0.03], ["Zn", -2.36, -2.16, -0.04], ["Se", 3.93, 2.05, -1.4], ["Se", 3.95, -2.03, -1.41], ["Se", 1.85, -4.11, 1.37], ["Se", 1.87, 4.11, 1.39], ["Se", 1.9, 0.0, -4.47], ["Se", -2.22, 4.1, 1.38]], "+1": [["Se", -1.36, 0.01, 1.82], ["Se", 0.78, -1.99, -1.06], ["Se", 0.77, 2.0, -1.07], ["Zn", -1.41, -2.12, 0.29], ["Zn", -1.42, 2.13, 0.27], ["Mg", 0.74, 0.0, -2.75], ["Se", 2.78, 0.01, 1.72], ["Mg", 0.77, 0.01, 3.29], ["Zn", 2.86, -2.03, 0.36], ["Zn", 2.85, 2.05, 0.34], ["Se", -3.39, -2.04, -1.09], ["Se", -3.39, 2.04, -1.11], ["Mg", -3.34, -0.01, -2.62], ["Se", -1.34, -0.01, -4.18], ["Se", -1.31, -4.08, 1.69], ["Se", -1.32, 4.08, 1.69]], "0": [["Se", -1.3, 0.05, 1.89], ["Se", 0.9, -1.95, -1.04], ["Zn", -1.29, -2.0, 0.35], ["Se", 0.88, 2.01, -1.04], ["Zn", -1.29, 2.05, 0.33], ["Mg", 0.84, 0.03, -2.65], ["Mg", 0.83, 0.04, 3.26], ["Se", 2.89, 0.04, 1.75], ["Zn", 2.93, -2.0, 0.37], ["Zn", 2.92, 2.06, 0.35], ["Se", -3.3, -2.04, -1.06], ["Se", -3.29, 2.09, -1.08], ["Mg", -3.2, 0.02, -2.54], ["Se", -1.22, 0.01, -4.13], ["Se", -1.21, -4.04, 1.71], ["Se", -1.21, 4.09, 1.69]]}}}, "notes": {"on all the methods": ["Charges from +4 to 0 were calculated, in a supercell of 48 atoms whose images lie 10.8 Å apart. There, at one mean-value k-point, away from Γ, VASP relaxed 119 defect structures with PBEsol, and then, with r²SCAN+rVV10, the best at each charge that the defect held. A relaxation stops, often at its first step in the second functional, once it is predicted to gain under 4 meV more in the first or 8 meV in the second (16 after its first step), and that gain is counted. One that runs out of steps may have up to 50 meV left. The size correction (after Kumagai and Oba) uses a static permittivity of 7.8 to 8.1 by axis. Of the structures in PBEsol, 72 began from random places, at charges of +2, +1 and 0. An earlier best structure at each such charge was also relaxed further in PBEsol, towards a tolerance of 0.2 meV. Where PBEsol left other forms near the best there, the lowest few were relaxed in r²SCAN+rVV10 too. Last, eight in PBEsol began from the best structure of a nearby charge. That stage found no clearly lower state that is counted. Since the first supercell's size can decide between close structures, one more of them, at a charge of +1, was relaxed in r²SCAN+rVV10 in a larger one too. No clearly lower state came of that.", "Only its likeliest places and some random ones were calculated, so a lower one may have been missed.", "A guest that takes a host atom's site, and leaves that atom between the others, can count as this defect too, but the search often misses such forms. The values aren't compared with those of the two as separate defects, which may cost less.", "Only the nearest neighbours are listed, so longer bonds may be left out.", "Every value leaves out spin–orbit coupling, which in r²SCAN+rVV10 narrows the host's gap by 0.12 eV (5%).", "The host was relaxed with its symmetry kept. On a coarser k-mesh that both codes took, VASP's gap with the supercell's PAW files differs from our DFT code's in HSE06 by −0.015 eV (−0.5%), and in DD-RSH-CAM by −0.023 eV (−0.6%).", "DD-RSH-CAM's share of exact exchange comes from the electronic permittivity in r²SCAN, and wasn't made self-consistent. Fitted to the screening in the random-phase approximation on r²SCAN's bands, its inverse range is 1.19 Å⁻¹.", "The search can still miss a lower structure. In 91 settled defects of a random sample, twelve further random starting structures at each charge that they held lowered the least energy at some Fermi level by over 0.1 eV in 11, in r²SCAN's first supercell. The median of those falls was 0.4 eV (17% of the gap), and the largest 1.9 eV. Counting unstable charges too, 27 of 424 states fell by over 0.1 eV. This record's search had one more round than was tested there, and how often that still misses a structure wasn't measured.", "To scale any error here, 0.1 eV is 3.4% of this crystal's gap in HSE06. The tests and other runs of ours that the methods' notes cite mostly used earlier builds of the programs."], "on r²SCAN+rVV10": ["Aligned by the mean electrostatic potential, HSE06's valence-band top lies 0.35 eV below r²SCAN+rVV10's, and its conduction-band bottom 0.18 eV above r²SCAN+rVV10's, whose gap is 2.42 eV with the supercell's settings. Unless it is said below, a deep level stays put while those edges move, so its depth changes by that edge's shift.", "With r²SCAN+rVV10, VASP also relaxed the states that are stable or nearly so in a larger supercell, of 96 atoms whose images lie 14.2 Å apart, and corrected them likewise. That changed their energies by −0.05 eV at +2, −0.02 eV at +1 and −0.01 eV at 0. The results include those changes, while the structures and the relaxation that follows a capture are the first cell's. Any other charge takes the change of the nearest one that was repeated. Counting from the valence-band top, the first cell alone gave (+2/+1) at 0.56 eV; (+1/0) at 1.71 eV.", "At a charge of +2, with two unpaired electrons and 78% of the atoms' spin on one Ni, it has 4 Se at 2.36 to 2.46 Å. At a charge of +1, with one unpaired electron and 86% of the atoms' spin on one Ni, it has 3 Se at 2.28 to 2.39 Å and 2 Zn at 2.56 Å. At a charge of 0, it has 3 Se at 2.30 to 2.43 Å, 2 Zn at 2.41 to 2.45 Å and 1 Mg at 2.78 Å.", "At a charge of 0 the defect can capture a hole from the valence-band top, which frees 1.71 eV. The atoms then move, by 2.0 amu^½ Å in mass-weighted distance, and give 0.35 eV to phonons, so the emission peaks at 1.36 eV. Of that relaxation, 0.13 eV is the correction for the cell's size, mostly for the ions' polarisation beyond it. The motion and its forces are only those within the cell. By the forces that set off that motion, the phonons' mean energy is 29 meV, and so the Huang–Rhys factor is 12. That makes the band 0.24 eV wide at half its height in the cold, and 0.33 eV at 300 K. The two states' parabolas cross 1.3 eV up, which is the classical barrier to capture without light. Any error in HSE06's gap passes into these energies. Stiff modes rule the phonons' mean energy, so the Huang–Rhys factor is a lower bound. This isn't the light of a transition within Ni's own d or f shells, which wasn't calculated. In our tests of an earlier version of this method in GaN, emission peaks were 0.15 to 0.9 eV too low, or 4 to 26% of its gap.", "Where Ni has a partly filled d or f shell, its levels are less sure, since r²SCAN misplaces such a shell. No run was made at a negative charge, since the search stops where PBEsol shows no level of the defect's own for more electrons, so such a state isn't ruled out.", "With the Fermi level less than 0.19 eV above the valence-band top its energy is below zero, so it would form until it had pushed the Fermi level back.", "The size correction reaches 2.0 eV in the first supercell, so the energy at a charge of +3 is less sure. HSE06 often makes so wide a gap too narrow, by a few tenths of an eV or, in the widest, by over 2 eV, so levels may lie further from one edge or both than is given, and one just inside the true gap may be missed. The edges' error also passes into the formation energies of charged states, and of those with a shallow or localised carrier.", "The chemical potentials rest on energies at 0 K in r²SCAN+rVV10, by our DFT code, of the elements, the host and any competing phases, each relaxed within its symmetry and searched for lower magnetic states in small cells. Those phases were picked from lists of known and predicted crystals by earlier calculations and learned potentials' estimates, so one may have been missed. Unmeasured cells that seem to be only the host with a little of the guest weren't counted."], "on HSE06": ["Our DFT code then relaxed the perfect cell and five of the defect's structures in HSE06, on the same lattice but without dispersion forces. The perfect cell's atoms moved by up to 0.01 Å, which gained 0.00 eV, and the defect's structures were given the same moves beforehand. The valence-band top and the gap of 2.94 eV are HSE06's by our DFT code for the crystal's own cell, whose atoms were relaxed likewise, but on a k-mesh and with its symmetry kept. That hardly changed the gap.", "At each structure's end our DFT code searched for a lower electronic state, with the net spin free. The atoms were held in that search, so it can miss a state that is lower only once they have moved. For the states that count it found none more than 0.03 eV lower.", "At a charge of 0 the defect was also relaxed from the structure and spin that it has in DD-RSH-CAM, which gave no clearly lower state that it holds tightly.", "With r²SCAN+rVV10, VASP also relaxed the states that are stable or nearly so in a larger supercell, of 96 atoms whose images lie 14.2 Å apart, and corrected them likewise. That changed their energies by −0.05 eV at +2, −0.02 eV at +1 and −0.01 eV at 0. HSE06 wasn't run in that cell, and its energies at those charges are given the same changes. Any other charge takes the change of the nearest one that was repeated.", "As the Fermi level rises through the gap, the defect's charge goes from +2 to +1, then 0. (+2/+1) lies 0.42 eV above the valence-band top and 2.53 eV below the conduction-band bottom. (+1/0) lies 2.36 eV above the valence-band top and 0.59 eV below the conduction-band bottom. No negative state was found to be stable in the gap.", "Counting from the valence-band top, the study from r²SCAN+rVV10's energies, in the same gap, has (+2/+1) at 0.59 eV; (+1/0) at 1.71 eV.", "At a charge of +2, with two unpaired electrons and 77% of the atoms' spin on one Ni, it has 4 Se at 2.38 to 2.46 Å. At a charge of +1, with one unpaired electron and 93% of the atoms' spin on one Ni, it has 4 Se at 2.45 to 2.57 Å, 2 Zn at 2.89 Å and 1 Mg at 2.94 Å. At a charge of 0, it has 3 Se at 2.29 to 2.44 Å, 2 Zn at 2.41 to 2.45 Å and 1 Mg at 2.77 Å.", "The defect's own relaxation in HSE06 gained 0.03 eV at +3, 0.01 eV at +2, 0.13 eV at +1 and 0.00 eV at 0.", "At a charge of 0 the defect can capture a hole from the valence-band top, which frees 2.36 eV. The atoms then move, by 6.4 amu^½ Å in mass-weighted distance, and give 0.52 eV to phonons, so the emission peaks at 1.83 eV. Of that relaxation, 0.13 eV is the correction for the cell's size, mostly for the ions' polarisation beyond it. The motion and its forces are only those within the cell. By the forces that set off that motion, the phonons' mean energy is 25 meV, and so the Huang–Rhys factor is 21. That makes the band 0.27 eV wide at half its height in the cold, and 0.40 eV at 300 K. The two states' parabolas cross 1.6 eV up, which is the classical barrier to capture without light. Any error in HSE06's gap passes into these energies. Stiff modes rule the phonons' mean energy, so the Huang–Rhys factor is a lower bound. This isn't the light of a transition within Ni's own d or f shells, which wasn't calculated. This hybrid's light, as it's calculated here, wasn't checked against measurement.", "Where Ni has a partly filled d or f shell, its levels are less sure, since its starting structures and spins come from semilocal functionals, and a hybrid too can misplace such a shell. No run was made at a negative charge, since the search stops where PBEsol shows no level of the defect's own for more electrons, so such a state isn't ruled out.", "HSE06 often makes so wide a gap too narrow, by a few tenths of an eV or, in the widest, by over 2 eV, so levels may lie further from one edge or both than is given, and one just inside the true gap may be missed."], "on DD-RSH-CAM": ["Our DFT code then relaxed the perfect cell and five of the defect's structures in DD-RSH-CAM, on the same lattice but without dispersion forces. The perfect cell's atoms moved by up to 0.02 Å, which gained 0.04 eV, and the defect's structures were given the same moves beforehand. The valence-band top and the gap of 3.75 eV are DD-RSH-CAM's by our DFT code for the crystal's own cell, whose atoms were relaxed likewise, but on a k-mesh and with its symmetry kept. That widened the gap by 0.01 eV. DD-RSH-CAM's share of exact exchange falls from 100% at short range to 19% at long range, which is the inverse of the crystal's electronic permittivity, and is half way between at 0.4 Å.", "At each structure's end our DFT code searched for a lower electronic state, with the net spin free. The atoms were held in that search, so it can miss a state that is lower only once they have moved. At a charge of 0 the state that counts is that search's, with opposed moments and no net spin, and lies 0.58 eV below the state with no net spin from which the search began, which is part of its gain on relaxing.", "At a charge of 0 the defect was also relaxed from the structure and spin that it has in HSE06, which gave no clearly lower state that it holds tightly.", "With r²SCAN+rVV10, VASP also relaxed the states that are stable or nearly so in a larger supercell, of 96 atoms whose images lie 14.2 Å apart, and corrected them likewise. That changed their energies by −0.05 eV at +2, −0.02 eV at +1 and −0.01 eV at 0. DD-RSH-CAM wasn't run in that cell, and its energies at those charges are given the same changes. Any other charge takes the change of the nearest one that was repeated.", "As the Fermi level rises through the gap, the defect's charge goes from +2 to +1, then 0. (+2/+1) lies 1.80 eV above the valence-band top and 1.95 eV below the conduction-band bottom. (+1/0) isn't settled: at a charge of 0, a further electron may well be held like the one before it, but this method can't show by how much. It isn't known whether the defect can turn negative.", "Counting from the valence-band top, the study from r²SCAN+rVV10's energies, in HSE06's gap of 2.9 eV, has (+2/+1) at 0.59 eV; (+1/0) at 1.71 eV. That puts (+2/+1) 2.35 eV and (+1/0) 1.23 eV below HSE06's conduction-band bottom.", "At a charge of +2, with two unpaired electrons and 92% of the atoms' spin on one Ni, it has 4 Se at 2.43 to 2.47 Å. At a charge of +1, with one unpaired electron and 98% of the atoms' spin on one Ni, it has 4 Se at 2.47 to 2.53 Å, 3 Zn at 2.93 to 2.97 Å and 1 Mg at 2.99 Å.", "At a charge of 0 it can rearrange, but the best such structure that was found misses being stable by 0.28 eV where it comes nearest: it has 3 Se at 2.42 to 2.47 Å, 2 Zn at 2.46 to 2.54 Å and 1 Mg at 2.71 Å.", "In DD-RSH-CAM some of the charge is in a band at a charge of +3, so that state is left out.", "The defect's own relaxation in DD-RSH-CAM gained 0.07 eV at +2, 0.30 eV at +1 and 0.60 eV at 0.", "At a charge of +2 the defect can capture an electron from the conduction-band bottom, which frees 1.95 eV. The atoms then move, by 2.8 amu^½ Å in mass-weighted distance, and give 0.40 eV to phonons, so the emission peaks at 1.55 eV. Of that relaxation, 0.13 eV is the correction for the cell's size, mostly for the ions' polarisation beyond it. The motion and its forces are only those within the cell. By the forces that set off that motion, the phonons' mean energy is 29 meV, and so the Huang–Rhys factor is 13. That makes the band 0.25 eV wide at half its height in the cold, and 0.35 eV at 300 K. The two states' parabolas cross 1.5 eV up, which is the classical barrier to capture without light. Any error in DD-RSH-CAM's gap passes into these energies. Stiff modes rule the phonons' mean energy, so the Huang–Rhys factor is a lower bound. This isn't the light of a transition within Ni's own d or f shells, which wasn't calculated. This hybrid's light, as it's calculated here, wasn't checked against measurement.", "Where Ni has a partly filled d or f shell, its levels are less sure, since its starting structures and spins come from semilocal functionals, and a hybrid too can misplace such a shell.", "These further numbers aren't settled. By DD-RSH-CAM's own states, at +3, +2, +1 and 0, (+1/0) lies 0.24 eV inside the conduction band."]}, "run_times": ["HSE06 single point, with a search for lower states, in our DFT code, 2 runs (48 to 49 atoms): 156 to 1,032 s each on 8 vCPUs (AMD EPYC, Intel Xeon).", "HSE06 relaxation, with a search for lower states, in our DFT code, 6 runs (48 to 49 atoms): 118 to 7,831 s each on 8 vCPUs (AMD EPYC, Intel Xeon).", "HSE06 band edges of the host in our DFT code, 2 runs (4 atoms): 14 to 16 s each on 16 vCPUs (Intel Xeon).", "HSE06 relaxation of the host's own cell in our DFT code (4 atoms): 27 s on 8 vCPUs (Intel Xeon).", "DD-RSH-CAM single point, with a search for lower states, in our DFT code, 2 runs (48 to 49 atoms): 290 to 2,423 s each on 8 vCPUs (AMD EPYC).", "DD-RSH-CAM relaxation, with a search for lower states, in our DFT code, 7 runs (48 to 49 atoms): 184 to 11,158 s each on 8 vCPUs (AMD EPYC, Intel Xeon).", "DD-RSH-CAM band edges of the host in our DFT code, 2 runs (4 atoms): 7 to 30 s each on 16 vCPUs (AMD EPYC, Intel Xeon).", "DD-RSH-CAM relaxation of the host's own cell in our DFT code (4 atoms): 16 s on 8 vCPUs (Intel Xeon).", "HSE06 single point of a reference in our DFT code (1 atoms): 94 s on 8 vCPUs (AMD EPYC).", "r²SCAN+rVV10 single point, with a search for lower states, in our DFT code, 4 runs (48 to 49 atoms): 64 to 127 s each on 8 vCPUs (AMD EPYC, Intel Xeon).", "r²SCAN+rVV10 single point of a reference in our DFT code (1 atoms): 5 s on 8 vCPUs (AMD EPYC).", "G₀W₀ of the host in our DFT code (4 atoms): 11 s on 16 vCPUs (Intel Xeon).", "G₀W₀ of a doped supercell in our DFT code (49 atoms): 64 s on 16 vCPUs (Intel Xeon)."]}